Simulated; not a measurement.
{"formula": "BaCu2O4", "space_group": "I4_1/a", "property": "spin–orbit splittings at the band edges", "method": {"name": "r²SCAN with spin–orbit coupling", "program": "dft", "known_error": "In our tests on 11 semiconductors with no atom heavier than tellurium, r²SCAN's split-off energies were typically 5% under the measured ones (in Carrier and Wei, arXiv:cond-mat/0403409), while its gaps are usually too narrow, and its spin splittings have had only one test against measurement (Sakano et al., arXiv:1205.3005)."}, "notes": ["The bands, and so the gap, were made self-consistent with spin–orbit coupling, with no atom moved.", "The crystal has an inversion, which with time reversal keeps every level twofold, so no band's spins are split.", "Coordinates of k are in the reciprocal axes of the conventional cell.", "The remaining notes are on the crystal's structure and ground state.", "In our tests on oxides and fluorides of Cu or Ag that is beyond divalent, the gap in r²SCAN was typically 45 to 65% narrower than HSE06's, which may itself be too wide."], "caution": "The crystal's structure or ground state is in some doubt; see the notes after the results.", "structure": {"origin_choice": 2, "cell": {"a": 6.27, "c": 9.456}, "sites": [["Ba", "4a", 0, 0.25, 0.125], ["Cu", "8d", 0, 0, 0.5], ["O", "16f", 0.1462, 0.0058, 0.6682]], "relaxed_in": "r²SCAN", "starting_structure": "a calculated one, made by putting other elements into a structure from the Materials Project or the Crystallography Open Database and relaxing it with the learned potential PET-OMat"}, "values": {"r²SCAN_gap_without_the_coupling_eV": 1.01, "r²SCAN_gap_with_the_coupling_eV": 1.01, "valence_top_at": "near k = (0.34, 0.57, 0)", "conduction_bottom_at": "near k = (0.42, 0.25, 0)", "valence_spin_splitting_meV": 0, "valence_spin_splitting_coefficient_α_eV_Å": 0, "conduction_spin_splitting_meV": 0, "conduction_spin_splitting_coefficient_α_eV_Å": 0}, "ground_state": {"method": "r²SCAN", "program": "dft", "energy_above_hull_meV_per_atom": 42, "magnetic_order": "none"}, "notes_on_the_results": {"notes": ["Without the coupling, neither edge is a threefold level that lies clear of the other bands, so no split-off energy is given.", "The remaining notes are on the crystal's structure and ground state.", "The crystal lies 42 meV per atom above another structure of this formula, one from our own calculations in space group Cmmm."]}, "run_times": {"this_property": ["r²SCAN+SOC single point with band energies (14 atoms, 4×4×4 k-mesh, with a search for the band edges over many further k-points): 13 s on 16 vCPUs (AMD EPYC)."]}}